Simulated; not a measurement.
{"formula": "CaAg2(CO3)2", "space_group": "P-3", "property": "phonon spectrum", "method": {"name": "harmonic phonons by finite displacements in r²SCAN+rVV10", "program": "Our DFT code for the forces and phonopy 4.13 for the interpolation, with our own scripts for the force constants and sums", "known_error": "In our tests of r²SCAN, 11 of 136 crystals with a measured structure had an imaginary mode, and in 7 crystals whose lowest mode was at 20i to 73i cm⁻¹, VASP's lay within 9 cm⁻¹ of it."}, "notes": ["The force constants are from frozen waves at 4 distinct wavevectors, on a superlattice that is at least 10 Å across.", "The LO–TO splitting is from Born charges and ε∞ found by perturbation theory in our DFT code with r²SCAN.", "The optical frequencies at Γ are without the shift of the longitudinal modes.", "The zone's boundary is listed only where a wave doubles the cell.", "The dispersion's lines are in the reciprocal axes of the conventional cell, and run from Γ up to the wave that doubles the primitive cell. A point with * is interpolated, which is least sure for the lowest branches, and can make a real mode imaginary. At ζ = 0 the longitudinal modes have their shift for that direction.", "A negative frequency is an imaginary one.", "The remaining notes are on the crystal's structure and ground state.", "r²SCAN+rVV10 puts Cu's and Ag's filled d levels too high, so such a compound's gap is typically 0.8 to 1.5 eV too narrow, and can close."], "caution": "Some of these results are doubtful; see the notes after them.", "values": {"has_imaginary_modes": true, "most_imaginary_frequency_cm-1": -28, "most_imaginary_at": "A", "highest_frequency_cm-1": 1511, "optical_frequencies_at_gamma_cm-1": [58, 58, 68, 102, 123, 123, 147, 147, 153, 153, 194, 215, 238, 238, 284, 294, 294, 302, 710, 710, 711, 711, 786, 789, 1090, 1093, 1400, 1400, 1403, 1403], "highest_longitudinal_frequency_at_gamma_cm-1": 1511, "frequencies_at_zone_boundary_cm-1": {"A": [-28, -28, 55, 55, 67, 74, 100, 127, 127, 137, 137, 157, 157, 189, 228, 241, 241, 281, 292, 292, 341, 710, 710, 712, 712, 803, 803, 1090, 1093, 1399, 1399, 1404, 1404], "M": [35, 54, 55, 61, 66, 78, 85, 139, 145, 148, 150, 173, 187, 187, 233, 247, 258, 289, 295, 301, 309, 705, 706, 709, 711, 787, 788, 1090, 1091, 1404, 1416, 1443, 1496], "L": [54, 59, 62, 64, 67, 75, 82, 134, 142, 154, 159, 164, 176, 201, 228, 244, 260, 286, 296, 299, 304, 705, 706, 709, 710, 797, 798, 1090, 1090, 1416, 1417, 1439, 1465]}, "dispersion_cm-1": {"(ζ, 0, 0)": {"ζ = 0": [0, 0, 0, 58, 58, 68, 102, 123, 126, 147, 147, 153, 165, 194, 215, 238, 238, 284, 294, 302, 368, 711, 711, 711, 712, 786, 789, 1090, 1093, 1400, 1403, 1403, 1511], "ζ = 1/8*": [-6, 21, 48, 59, 64, 67, 101, 124, 128, 148, 149, 155, 163, 196, 212, 239, 244, 282, 296, 299, 362, 708, 710, 712, 713, 786, 789, 1090, 1092, 1397, 1405, 1411, 1509], "ζ = 1/4*": [13, 41, 58, 64, 69, 79, 97, 128, 133, 150, 150, 162, 169, 203, 204, 242, 254, 280, 294, 301, 345, 705, 708, 711, 713, 786, 789, 1090, 1092, 1399, 1410, 1425, 1504], "ζ = 1/2": [35, 54, 55, 61, 66, 78, 85, 139, 145, 148, 150, 173, 187, 187, 233, 247, 258, 289, 295, 301, 309, 705, 706, 709, 711, 787, 788, 1090, 1091, 1404, 1416, 1443, 1496]}, "(ζ, ζ, 0)": {"ζ = 0": [0, 0, 0, 58, 58, 68, 102, 123, 126, 147, 147, 153, 165, 194, 215, 238, 238, 284, 294, 302, 368, 711, 711, 711, 712, 786, 789, 1090, 1093, 1400, 1403, 1403, 1511], "ζ = 1/12*": [-5, 25, 54, 61, 64, 67, 101, 124, 128, 149, 150, 156, 163, 197, 211, 240, 245, 282, 297, 299, 360, 708, 709, 711, 713, 786, 789, 1090, 1092, 1397, 1407, 1413, 1508], "ζ = 1/3*": [52, 52, 63, 66, 66, 69, 74, 135, 135, 156, 156, 183, 194, 213, 213, 249, 249, 279, 301, 304, 304, 700, 705, 712, 712, 788, 788, 1090, 1090, 1403, 1437, 1437, 1485], "ζ = 1/2": [35, 54, 55, 61, 66, 78, 85, 139, 145, 148, 150, 173, 187, 187, 233, 247, 258, 289, 295, 301, 309, 705, 706, 709, 711, 787, 788, 1090, 1091, 1404, 1416, 1443, 1496]}, "(0, 0, ζ)": {"ζ = 0": [0, 0, 0, 58, 58, 68, 116, 123, 123, 147, 147, 153, 153, 194, 228, 238, 238, 284, 294, 294, 338, 711, 711, 711, 711, 789, 809, 1091, 1093, 1400, 1400, 1403, 1403], "ζ = 1/4*": [-20, -20, 45, 57, 57, 69, 110, 125, 125, 142, 142, 156, 156, 192, 228, 239, 239, 282, 293, 293, 340, 710, 710, 711, 711, 794, 808, 1091, 1093, 1399, 1399, 1404, 1404], "ζ = 1/2": [-28, -28, 55, 55, 67, 74, 100, 127, 127, 137, 137, 157, 157, 189, 228, 241, 241, 281, 292, 292, 341, 710, 710, 712, 712, 803, 803, 1090, 1093, 1399, 1399, 1404, 1404]}}, "density_of_states": {"bin_width_cm-1": 100, "percent_of_modes": [21, 20, 16, 6, 0, 0, 0, 18, 0, 0, 6, 0, 0, 0, 12, 0], "percent_imaginary": 0.1}, "mean_frequency_cm-1": null, "zero_point_energy_meV_per_atom": null, "vibrational_entropy_J_per_K_mol_atoms": null, "isochoric_heat_capacity_J_per_K_mol_atoms": null}, "structure": {"cell": {"a": 5.319, "c": 5.811}, "sites": [["Ag", "2d", "1/3", "2/3", 0.2888], ["Ca", "1a", 0, 0, 0], ["C", "2d", "1/3", "2/3", 0.7694], ["O", "6g", 0.1242, 0.4014, 0.7686]], "relaxed_in": "r²SCAN+rVV10", "starting_structure": "a calculated one from the Alexandria database"}, "ground_state": {"method": "r²SCAN+rVV10", "program": "our DFT code", "energy_above_hull_meV_per_atom": 72, "magnetic_order": "none"}, "notes_on_the_results": {"notes": ["There are imaginary modes at 1 of the 4 wavevectors that were calculated. The lowest calculated mode is 28i cm⁻¹ at A. It has 55% of its kinetic energy on Ag, 26% on O and 12% on Ca, and moves the atoms mostly perpendicular to c. So the crystal would distort at 0 K, unless zero-point motion prevents it. Heat can make such a structure stable, which harmonic phonons can't show.", "The sums over the modes don't count as values, since they need every mode to be real. With every imaginary mode, which is 0.1% of all, taken as a real one of the same size, the sums over the zone give a mean frequency of 479 cm⁻¹, a zero-point energy of 89.0 meV per atom, and at 298 K an entropy of 23.6 and a heat capacity of 17.0 J/(K·mol of atoms). The lowest gap in the spectrum runs from 116 to 123 cm⁻¹."]}, "run_times": {"this_property": ["Our DFT code, r²SCAN+rVV10 single point (11 atoms, 144 k-points): 20 s on 4 vCPUs (Intel Xeon).", "Our DFT code, r²SCAN+rVV10 single point, 54 runs: from 6 s (11 atoms, 144 k-points) to 33 s (22 atoms, 72 k-points) on 16 vCPUs, summing to 13 min.", "Our DFT code, r²SCAN DFPT permittivity and Born charges with their ground state (11 atoms, 81 k-points, further k-points of its own for the field's response): 16 s on 16 vCPUs (Intel Xeon).", "phonopy, phonon spectrum and thermal properties from given force constants (11 atoms): 5 s on 4 vCPUs (AMD EPYC).", "phonopy, phonon density of states from given force constants (11 atoms): 3 s on 4 vCPUs (AMD EPYC).", "phonopy, phonon dispersion from given force constants (11 atoms): 1 s on 4 vCPUs (AMD EPYC).", "Together these used 3.6 vCPU-hours."]}}